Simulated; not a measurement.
{"formula": "LiReO4", "space_group": "P-1", "property": "relaxed structure and formation energy", "method": {"name": "r²SCAN", "program": "our DFT code", "known_error": "On oxides and halides in our tests, it missed measured formation enthalpies by 0.07 eV per atom and volumes by 1% on average. Its competing phases and elements may have used any of our builds. Put on one zero, their energies agreed within 0.13 meV per atom in nine of ten, but about one magnetic run in fifty ended in another state."}, "notes": ["A learned potential took the relaxation's first steps, and DFT finished it. No distortion of lower symmetry was looked for, except any that an order of spins or orbitals brings, so the crystal may be unstable against one.", "The values with spin–orbit coupling rest on a further run, with no atom moved. All the others leave it out. In our tests on six compounds, our DFT code and VASP differed by 0.01 eV per atom on average in the coupling's effect on the formation energy.", "The hull is built from a list of measured and predicted phases of these elements, in the same method. Most of those were relaxed by a learned potential and then loosely by DFT, which in a few left the potential's cell as it was.", "In our tests the cohesive energies of 22 transition metals missed by 0.4 eV per atom on average, and a compound carries its elements' errors in proportion.", "A label such as Li1 counts that element's sites, in the structure's order.", "The formation energy is relative to bcc Li, hcp Re and O₂ molecules.", "The gap in r²SCAN is typically 20 to 30% too narrow, by our tests."], "structure": {"cell": {"a": 6.907, "b": 8.411, "c": 9.675, "alpha": 96.77, "beta": 106.96, "gamma": 101.44}, "sites": [["Li", "2i", 0.0345, 0.1187, 0.2858], ["Li", "2i", 0.2547, 0.6986, 0.9104], ["Li", "2i", 0.4648, 0.3091, 0.509], ["Re", "2i", 0.0243, 0.2937, 0.6219], ["Re", "2i", 0.2973, 0.4046, 0.1598], ["Re", "2i", 0.4946, 0.0074, 0.2441], ["O", "2i", 0.0181, 0.1198, 0.7011], ["O", "2i", 0.0576, 0.279, 0.147], ["O", "2i", 0.1376, 0.2767, 0.4837], ["O", "2i", 0.1606, 0.4673, 0.7541], ["O", "2i", 0.2279, 0.6916, 0.4559], ["O", "2i", 0.2513, 0.5687, 0.0766], ["O", "2i", 0.2707, 0.8728, 0.7574], ["O", "2i", 0.344, 0.9103, 0.0691], ["O", "2i", 0.3582, 0.1296, 0.3173], ["O", "2i", 0.4296, 0.297, 0.0719], ["O", "2i", 0.4457, 0.478, 0.3431], ["O", "2i", 0.4544, 0.1394, 0.6504]], "relaxed_in": "r²SCAN", "before_relaxation": {"source": "a measured one from the Crystallography Open Database", "space_group": "P-1", "cell": {"a": 6.928, "b": 8.455, "c": 9.652, "alpha": 97.22, "beta": 106.55, "gamma": 101.53}, "sites": [["Li", "2i", 0.0337, 0.107, 0.2791], ["Li", "2i", 0.2452, 0.687, 0.9111], ["Li", "2i", 0.4544, 0.3092, 0.5077], ["Re", "2i", 0.022, 0.2955, 0.6229], ["Re", "2i", 0.2956, 0.4037, 0.1571], ["Re", "2i", 0.4944, 0.0045, 0.2447], ["O", "2i", 0.0183, 0.1289, 0.7097], ["O", "2i", 0.0684, 0.2737, 0.1493], ["O", "2i", 0.1296, 0.2656, 0.4868], ["O", "2i", 0.1552, 0.4728, 0.7493], ["O", "2i", 0.2289, 0.6964, 0.4551], ["O", "2i", 0.2466, 0.5619, 0.0728], ["O", "2i", 0.2816, 0.876, 0.7589], ["O", "2i", 0.3366, 0.9076, 0.0737], ["O", "2i", 0.3625, 0.1267, 0.3227], ["O", "2i", 0.4307, 0.3002, 0.0685], ["O", "2i", 0.4504, 0.4782, 0.3444], ["O", "2i", 0.4576, 0.1396, 0.6482]]}}, "values": {"formation_energy_eV_per_atom": -1.997, "energy_above_hull_meV_per_atom": 0, "cohesive_energy_eV_per_atom": 5.41, "band_gap_eV": 4.64, "gap_is_direct": true, "least_direct_gap_eV": 4.64, "density_g_per_cm3": 4.95, "volume_Å3_per_atom": 14.38, "magnetic_order": "none", "formation_energy_with_spin_orbit_eV_per_atom": -1.986, "band_gap_with_spin_orbit_eV": 4.61, "least_direct_gap_with_spin_orbit_eV": 4.61, "dimensions_of_bonding": 3, "is_polar": false, "nearest_neighbours_Å": {"Re–O": 1.71, "Li–O": 1.99}, "neighbours": {"Li1": "5 O at 1.99 to 2.15 Å", "Li2 and Li3": "6 O at 2.02 to 2.26 Å [LiO₆ octahedron, uneven bonds, angles 81 to 100°]", "Re1, Re2 and Re3": "4 O at 1.71 to 1.75 Å [ReO₄ tetrahedron]", "O1, O4, O5, O6, O8, O10 and O12": "1 Re at 1.71 to 1.73 Å and 1 Li at 1.99 to 2.17 Å", "O2, O3, O7, O9 and O11": "1 Re at 1.73 to 1.75 Å and 2 Li at 2.02 to 2.26 Å"}, "shortest_distances_of_other_pairs_Å": {"Li–Li": 3.1, "Li–Re": 3.29, "Re–Re": 3.94}, "lowest_mixture_of_other_formulas": [{"formula": "Re2O7", "space_group": "P2_12_12_1", "share_of_atoms": 0.5, "formation_energy_eV_per_atom": -1.64, "structure_is_from": "the Materials Project"}, {"formula": "Li3ReO5", "space_group": "P3_121", "share_of_atoms": 0.5, "formation_energy_eV_per_atom": -2.045, "structure_is_by_analogy": true}], "energy_above_that_mixture_meV_per_atom": -154}, "measured": ["Measured at an unlisted temperature: a = 6.928 Å, b = 8.455 Å, c = 9.652 Å, α = 97.22°, β = 106.55° and γ = 101.53° (Betz and Hoppe, Zeitschrift für anorganische und allgemeine Chemie 500, 23, 1983; COD 1535227). The relaxed volume is 0.6% smaller. In the measured cell, the relaxed fractional coordinates put every atom within 0.12 Å of its measured place.", "Measured: density 4.81 g/cm³.", "Measured on LiReO4 (phase not stated): formation enthalpy -253.4 kcal/mol (298 K).", "Measured on LiReO4 (phase not stated): formation enthalpy -1.8317 eV/atom (298.15 K).", "Measured: volume 14.47 Å³/atom (diffraction)."], "notes_on_the_results": {"notes": ["Through its 5 O, Li1 shares edges with 2 Li, and corners with 5 Re. Through its 6 O, Li2 shares an edge with 1 Li, and corners with 6 Re. Through its 6 O, Li3 shares edges with 2 Li, and corners with 6 Re. Through its 4 O, Re1 shares corners with 5 Li. Through their 4 O, Re2 and Re3 each share corners with 6 Li.", "Another structure of this formula, one built by analogy with a form of CuReO₄, in space group I4_1cd, is level with the crystal, and its volume is about 2% larger.", "The relaxed crystal is itself among the listed phases, one from the Materials Project, and the Materials Project or the COD lists a sample in its space group.", "No moments survive from a start with parallel spins.", "The band gap is direct, at the zone-boundary point k = (0.5, −0.5, 0). Here k is in the reciprocal axes of the conventional cell."]}, "run_times": {"relaxation_and_ground_state": ["The learned potential PET-MAD, first guess at the structure, which DFT may not use (36 atoms): 12 s on 4 vCPUs (Intel Xeon).", "Our DFT code, r²SCAN single point, 2 runs (36 atoms): 16 s (24 k-points, spin-polarised) and 21 s (90 k-points) on 16 vCPUs (AMD EPYC).", "Our DFT code, r²SCAN single point (36 atoms, 12 k-points): 14 s on 4 vCPUs (AMD EPYC).", "Our DFT code, r²SCAN relaxation (36 atoms, 24 k-points, 6 steps): 19 s on 16 vCPUs (AMD EPYC).", "Our DFT code, r²SCAN single point with band energies, 2 runs (36 atoms, 24 k-points): 29 s (bands at 84 k-points) and 34 s (bands at 93 k-points) on 16 vCPUs (AMD EPYC).", "Our DFT code, r²SCAN+SOC single point with band energies (36 atoms, 12 k-points, bands at 14 k-points): 32 s on 16 vCPUs (AMD EPYC).", "Together these used 42 vCPU-minutes."]}}